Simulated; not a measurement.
{"formula": "PtBi2", "space_group": "Pa-3", "property": "orbital make-up of the electronic states", "method": {"name": "r²SCAN+rVV10, with Löwdin's projections of the states", "program": "our DFT code", "known_error": "In our tests on 61 crystals, our DFT code and VASP agreed within 0.05 eV on a centre and 1 point on a share nine times in ten, but another choice of orbitals often changes a share by 10 to 60% of itself, and typically moves a centre by 0.1 eV, or by 0.3 for an early metal's d and 0.7 for a metal's p."}, "notes": ["Our DFT code projects the states on free atoms' orbitals, made orthogonal by Löwdin's method, and our own script averages over energy, so counts and shares are approximate.", "A shell's centre is the mean energy of the middle 80% of its filled states, over all its element's atoms, and its marks are the means around their 10% and 90% points. Its count includes its share of the bonds, so a formally empty shell has one too.", "Energies are from the Fermi level, and states are counted down to −12 eV, or −17 for Bi 6s and Bi 6p. A shell may have gaps between its marks, so its centre is a mean and needn't be a level. Weight in a distant band can pull a mark far out, and the centre too.", "Densities of states are of both spins, and are converged to about 5%, except beside narrow peaks and in dips. Those at the Fermi level are averaged over about 0.1 eV, so beside a steep edge they take in its tail.", "The rest of the states lies in shells that aren't named, such as most elements' outer s, or in no orbital, as between the atoms. Most metals' empty p shells aren't projected on, so their neighbours' counts and shares take in part of that weight.", "These states are calculated without spin–orbit coupling, which would split Bi 6p and Pt 5d.", "The remaining notes are on the crystal's structure and ground state.", "A real form can lie above another if it is made at high pressure or temperature. DFT can also misrank two forms, as r²SCAN puts rutile above anatase, and hcp Co above bcc."], "structure": {"cell": {"a": 6.734}, "sites": [["Pt", "4a", 0, 0, 0], ["Bi", "8c", 0.3709, 0.3709, 0.3709]], "relaxed_in": "r²SCAN+rVV10", "starting_structure": "a measured one from the Crystallography Open Database"}, "values": {"filled_shells": {"Pt 5d": {"electrons_per_atom": 9.0, "centre_eV": -3.5, "lower_mark_eV": -4.9, "upper_mark_eV": -2.1}, "Bi 6s": {"electrons_per_atom": 1.8, "centre_eV": -10.98, "lower_mark_eV": -12.5, "upper_mark_eV": -5.9}, "Bi 6p": {"electrons_per_atom": 3.1, "centre_eV": -3.05, "lower_mark_eV": -6.5, "upper_mark_eV": -0.6}}, "states_at_the_fermi_level_per_eV_per_atom": 0.27, "mean_states_per_eV_per_atom_in_ranges_from_the_fermi_level": {"−1.5 to 0 eV": 0.54, "−0.3 to 0 eV": 0.3, "0 to 0.3 eV": 0.2, "0 to 1.5 eV": 0.36}, "shares_at_the_fermi_level_percent": {"Bi 6p": 71, "Pt 5d": 15, "Bi 6s": 7, "the rest": 7}, "states_at_the_fermi_level_per_eV_per_atom_of_its_element": {"Pt 5d": 0.12, "Bi 6s": 0.029, "Bi 6p": 0.28}}, "ground_state": {"method": "r²SCAN+rVV10", "program": "our DFT code", "energy_above_hull_meV_per_atom": 7, "magnetic_order": "none"}, "notes_on_the_results": {"notes": ["Within 1.5 eV of the Fermi level the density of states, per eV and atom and averaged over about 0.1 eV, is highest (0.96) at −0.50 eV. It stays above half of that from −0.93 to −0.33 eV. Within 1.5 eV of the Fermi level it is lowest (0.19) at +0.15 eV.", "The remaining notes are on the crystal's structure and ground state.", "The crystal lies 7 meV per atom above another structure of this formula, one from the Materials Project in space group Pbca.", "Spin–orbit coupling takes the ground state's density of states at the Fermi level from 0.27 to 0.20 per eV per atom."]}, "run_times": {"this_property": ["Our DFT code, r²SCAN+rVV10 single point with density of states (12 atoms, 6×6×6 k-mesh, 10×10×10 k-mesh for the density of states): 19 s on 16 vCPUs (AMD EPYC)."]}}